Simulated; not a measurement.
{"formula": "Li3Y2PuS6", "space_group": "C2/m", "property": "relaxed structure and formation energy", "method": {"name": "r²SCAN", "program": "dft", "known_error": "On compounds of Pa to Cm in our tests, with or without rVV10, it missed over 50 measured formation enthalpies by 0.07 to 0.08 eV per atom and 147 volumes by 2.2% on average."}, "notes": ["A learned potential took the relaxation's first steps, and DFT finished it. No distortion of lower symmetry was looked for, except any that an order of spins or orbitals brings, so the crystal may be unstable against one.", "The values with spin–orbit coupling rest on a further run, with no atom moved and the spins started along c. All the others leave it out. With Pa to Cm we haven't tested the coupling's effect on the formation energy against measurement, and it can differ much between functionals and between programs.", "The hull is built from a list of measured and predicted phases of these elements, in the same method. Most of those were relaxed by a learned potential and then loosely by DFT, which in a few left the potential's cell as it was.", "In our tests the cohesive energies of 22 transition metals missed by 0.4 eV per atom on average, and a compound carries its elements' errors in proportion.", "In our tests the cohesive energies of Th to Cm missed by up to 1 eV per atom.", "The density takes Pu's mass number as 244.", "A label such as Li1 counts that element's sites, in the structure's order.", "The formation energy is relative to bcc Li, hcp Y (ferromagnetic in r²SCAN, unlike the real metal; the moments lower that metal by about 40 meV per Y atom), distorted δ-Pu (not its usual form, antiferromagnetic in r²SCAN, unlike the real metal) and orthorhombic S₈.", "Our list of phases has no other structure of this formula, so none was compared.", "A partly filled 5f shell has several states in r²SCAN, and a calculation can end in one that is up to 0.1 eV per atom above the lowest, with another gap and another ranking of the magnetic orders.", "The moments on plutonium are the spins alone, without the orbital moment, which opposes the spin and is usually as large or larger. The real moments on plutonium, and their order, may be quite different, or they may vanish. With five 5f electrons plutonium's real moment is about 1 μB at most, and with six it is zero, so a larger spin here doesn't mean a larger real moment.", "Plutonium has no stable isotope, so this crystal is radioactive.", "With spin–orbit coupling a gap in r²SCAN is usually too narrow, so it needn't be nearer the real one than the gap without.", "r²SCAN can choose the wrong magnetic order, or give one to a crystal that really has none."], "caution": "Some of these results are doubtful; see the notes after them.", "values": {"formation_energy_eV_per_atom": -2.05, "energy_above_hull_meV_per_atom": 6, "cohesive_energy_eV_per_atom": 4.88, "band_gap_eV": 0.94, "gap_is_direct": false, "least_direct_gap_eV": 0.97, "density_g_per_cm3": 4.22, "volume_Å3_per_atom": 20.81, "magnetic_order": "ferromagnetic", "kind_of_order_is_decided_in_this_method": false, "net_moment_μB_per_formula_unit": 5.0, "formation_energy_with_spin_orbit_eV_per_atom": -2.043, "band_gap_with_spin_orbit_eV": 0.82, "dimensions_of_bonding": 3, "is_polar": false, "nearest_neighbours_Å": {"Li–S": 2.69, "Y–S": 2.74, "Pu–S": 2.78}, "neighbours": {"Li1": "6 S (2 at 2.71 and 4 at 2.77 Å) [LiS₆ octahedron]", "Li2": "6 S (2 at 2.69, 2 at 2.77 and 2 at 2.80 Å) [LiS₆ octahedron]", "Y": "6 S at 2.74 Å [YS₆ octahedron]", "Pu": "6 S (4 at 2.78 and 2 at 2.79 Å) [PuS₆ octahedron]", "S1": "3 Li (1 at 2.71 and 2 at 2.80 Å), 2 Y at 2.74 Å and 1 Pu at 2.79 Å", "S2": "3 Li (1 at 2.69 and 2 at 2.77 Å), 2 Y at 2.74 Å and 1 Pu at 2.78 Å"}, "shortest_distances_of_other_pairs_Å": {"Li–Y": 3.81, "Li–Pu": 3.84, "Li–Li": 3.9, "Y–Y": 3.93, "Y–Pu": 3.95}, "lowest_mixture_of_other_formulas": [{"formula": "LiYS2", "space_group": "R-3m", "share_of_atoms": 0.667, "formation_energy_eV_per_atom": -2.123, "structure_is_from": "the Materials Project"}, {"formula": "Pu2S3", "space_group": "Pnma", "share_of_atoms": 0.208, "formation_energy_eV_per_atom": -2.167, "structure_is_by_analogy": true}, {"formula": "Li2S", "space_group": "Fm-3m", "share_of_atoms": 0.125, "formation_energy_eV_per_atom": -1.511, "structure_is_from": "the Materials Project"}], "energy_above_that_mixture_meV_per_atom": 6}, "structure": {"cell": {"a": 6.848, "b": 11.825, "c": 6.571, "beta": 110.21}, "sites": [["Li", "2a", 0, 0, 0], ["Li", "4g", 0, 0.3296, 0], ["Y", "4h", 0, 0.1663, 0.5], ["Pu", "2d", 0, 0.5, 0.5], ["S", "4i", 0.2444, 0, 0.7512], ["S", "8j", 0.2472, 0.1693, 0.2498]], "relaxed_in": "r²SCAN", "before_relaxation": {"source": "a calculated one from the Alexandria database", "space_group": "C2/m", "cell": {"a": 6.825, "b": 11.82, "c": 6.564, "beta": 110.25}, "sites": [["Li", "2a", 0, 0, 0], ["Li", "4g", 0, 0.3322, 0], ["Y", "4h", 0, 0.1665, 0.5], ["Pu", "2d", 0, 0.5, 0.5], ["S", "4i", 0.248, 0, 0.7517], ["S", "8j", 0.2483, 0.1679, 0.2484]]}}, "notes_on_the_results": {"notes": ["The lowest orders that were compared lie within 1 meV per magnetic atom of each other, so in this method the crystal would order only below about 10 K, if at all, unless other pairs of spins couple more strongly.", "Through its 6 S, each Li shares edges with 6 Li, 4 Y and 2 Pu, and corners with 4 Y and 2 Pu. Through its 6 S, Y shares edges with 6 Li, 3 Y and 3 Pu, and corners with 6 Li. Through its 6 S, Pu shares edges with 6 Li and 6 Y, and corners with 6 Li.", "The magnetic order is undecided, since the lowest states are too close to rank with confidence.", "The band gap is indirect, from the zone-boundary point k = (0, 1, 0) to a point near k = (0.32, 0.57, −0.34). Both edges of the gap belong to the majority spin. The least direct gap within one spin lies at a point near k = (0, 0.71, 0). r²SCAN puts the filled 5f levels of plutonium too high and the empty ones too low, so the real gap may be much wider than r²SCAN's. Here k is in the reciprocal axes of the conventional cell."]}, "run_times": {"relaxation_and_ground_state": ["The learned potential PET-OMat, first guess at the structure, which DFT may not use (12 atoms): 8 s on 4 vCPUs (AMD EPYC).", "r²SCAN single point, 3 runs (12 atoms, spin-polarised): from 33 s (60 k-points, light settings) to 49 s (4×4×4 k-mesh, light settings) on 4 vCPUs (Intel Xeon), summing to 2.2 min.", "r²SCAN single point, 9 runs (spin-polarised): from 17 s (24 atoms, 32 k-points, light settings) to 64 s (24 atoms, 96 k-points) on 16 vCPUs, summing to 4.9 min.", "r²SCAN relaxation (12 atoms, 100 k-points, spin-polarised, 7 steps): 71 s on 16 vCPUs (Intel Xeon).", "r²SCAN single point with band energies, 4 runs (12 atoms, spin-polarised): from 18 s (60 k-points, bands at 19 k-points) to 45 s (192 k-points, bands at 151 k-points) on 16 vCPUs, summing to 2.2 min.", "r²SCAN+SOC single point with band energies, 2 runs (12 atoms, 60 k-points): 96 s (bands at 19 k-points) and 4.5 min (with a search for the band edges over many further k-points) on 16 vCPUs (Intel Xeon).", "Together these used 4.0 vCPU-hours."]}}